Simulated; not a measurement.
{"formula": "TeCl4", "space_group": "C2/c", "property": "relaxed structure and ground state", "method": {"name": "r²SCAN+D4", "program": "dft", "in_general": "The crystal is relaxed with density functional theory in a plane-wave PAW code, using r²SCAN+D4, with spin. That is r²SCAN, a meta-GGA functional, with the D4 correction for dispersion forces. DFT starts from a learned potential's guess (PET-MAD or PET-OMat) where that lies near the starting structure, and from the starting structure too where the guess goes far. A few collinear magnetic orders are tried wherever a moment survives, and the relaxation keeps the starting symmetry unless such an order lowers it. All this is at 0 K, for perfectly ordered crystals, without zero-point energy, spin–orbit coupling or a Hubbard U. D4 adds an attraction between pairs of atoms, whose strength goes by their elements, their numbers of neighbours and their estimated charges, and a term for triples. For many elements the pairs' strength can change abruptly with the number of neighbours, which put steps of up to 40 meV per atom in the energies of their measured crystals as we scaled the cells. Such steps turned up with Be, Na, Mg, K, Ca, Cr, Mn, Fe, Co, Ni, Rb, Sr, Tc, Ru, Pd, In, Sn, Cs, Ba, Eu, Re, Os, Tl and Pb, though seldom with some of them. Smaller ones, of up to about 7 meV per atom, also turned up with some of the other elements, most often Mo and W."}, "structure": {"cell": {"a": 16.936, "b": 10.508, "c": 15.135, "beta": 116.78}, "sites": [["Te", "8f", 0.0013, 0.2317, 0.392], ["Te", "8f", 0.1427, 0.4774, 0.8204], ["Cl", "8f", 0.0003, 0.491, 0.8792], ["Cl", "8f", 0.0001, 0.0092, 0.377], ["Cl", "8f", 0.1114, 0.2413, 0.059], ["Cl", "8f", 0.1172, 0.2394, 0.5526], ["Cl", "8f", 0.1329, 0.2458, 0.3168], ["Cl", "8f", 0.1325, 0.2539, 0.812], ["Cl", "8f", 0.2451, 0.4915, 0.7561], ["Cl", "8f", 0.2468, 0.4826, 0.988]], "relaxed_in": "r²SCAN+D4", "starting_structure": "a measured one from the Crystallography Open Database", "before_relaxation": {"space_group": "C2/c", "cell": {"a": 17.076, "b": 10.404, "c": 15.252, "beta": 116.82}, "sites": [["Te", "8f", 0.0026, 0.233, 0.3911], ["Te", "8f", 0.1421, 0.4726, 0.819], ["Cl", "8f", 0.0004, 0.4872, 0.8784], ["Cl", "8f", 0.0009, 0.0115, 0.3774], ["Cl", "8f", 0.1064, 0.2408, 0.0585], ["Cl", "8f", 0.1166, 0.2384, 0.5472], ["Cl", "8f", 0.1334, 0.2482, 0.3156], ["Cl", "8f", 0.1339, 0.2503, 0.8107], ["Cl", "8f", 0.2426, 0.4855, 0.7566], ["Cl", "8f", 0.2451, 0.4745, 0.9826]]}}, "values": {"volume_Å3_per_atom": 30.06, "density_g_per_cm3": 2.98, "formation_energy_eV_per_atom": -0.784, "band_gap_eV": 3.28, "least_direct_gap_eV": 3.34, "magnetic_order": "none"}, "measured": ["Measured at an unlisted temperature: a = 17.076 Å, b = 10.404 Å, c = 15.252 Å and β = 116.82° (Buss and Krebs, Inorganic Chemistry 10, 2795, 1971; COD 4344202). The relaxed volume is 0.6% smaller. In the measured cell, the relaxed fractional coordinates put every atom within 0.12 Å of its measured place."], "notes_on_the_results": {"notes": ["Relaxed TeCl₄: space group C2/c, 40 atoms in the primitive cell, 30.06 Å³ per atom, 2.98 g/cm³", "Neighbours: Te1 and Te2 have 6 Cl (3 at 2.34 to 2.35 and 3 at 2.90 to 2.95 Å) [TeCl₃ trigonal pyramid]. Cl1 and Cl5 have 3 Te at 2.90 to 2.95 Å. Cl2, Cl3, Cl4, Cl6, Cl7 and Cl8 have 1 Te at 2.34 to 2.35 Å.", "The strongest bonds, judged by their lengths, form separate Te₄Cl₁₆ groups, and the shortest contact between those is Cl–Cl at 3.64 Å.", "Formation energy: −0.784 eV per atom, from trigonal Te (space group P3_121) and Cl₂ molecules.", "Magnetism: no moments survive from a start with parallel spins.", "Band gap (r²SCAN+D4): 3.28 eV, indirect, from a point near k = (0.68, 0, −0.4) to the zone-boundary point k = (0.5, 0.5, 0). The least direct gap is 3.34 eV, at the zone-boundary point k = (0.5, 0.5, 0). Here k is in the reciprocal axes of the conventional cell."]}, "run_times": {"this_calculation": ["The learned potential PET-MAD, first guess at the structure, which DFT may not use (40 atoms): 17 s on 4 vCPUs (AMD EPYC).", "r²SCAN+D4 single point (40 atoms, 15 k-points, spin-polarised): 19 s on 16 vCPUs (AMD EPYC).", "r²SCAN+D4 relaxation, 2 runs (40 atoms): 30 s (45 k-points, 2 steps) and 42 s (15 k-points, 8 steps) on 16 vCPUs.", "r²SCAN+D4 single point with band energies, 3 runs (40 atoms, 15 k-points): from 14 s (bands at 15 k-points) to 40 s (bands at 29 k-points) on 16 vCPUs, summing to 80 s.", "Together these used 47 vCPU-minutes."]}}